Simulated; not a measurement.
{"formula": "Mn4O3F5", "space_group": "Imm2", "property": "magnetic ground state among collinear orders", "method": {"name": "r²SCAN+U (U = 1.7 eV on Mn)", "program": "dft", "known_error": "On oxides and halides with a U in our tests, it told rightly whether a magnet has a net moment or is an antiferromagnet in 158 of 184, missed measured ordered moments by 0.3 μB on average, and gave an order to 10 of 11 that really have none. Its competing phases and elements may have used any of our builds. Put on one zero, their energies agreed within 0.13 meV per atom in nine of ten, but about one magnetic run in fifty ended in another state."}, "notes": ["The moments are spins alone, and a site's is that within a sphere whose radius is about 0.4 of its atom's shortest bond.", "A label such as Mn1 counts that element's sites, in the structure's order."], "caution": "Some of these results are doubtful; see the notes after them.", "values": {"magnetic_order": "antiferromagnetic", "kind_of_order_is_decided_in_this_method": false, "net_moment_μB_per_formula_unit": 0.0, "site_moments_μB": {"Mn1": [3.49, -3.49], "Mn2": [3.73, -3.73], "Mn3": [3.58, -3.58], "O1": [0.04, -0.04], "O2": [0.07, -0.07], "O3": [0.11, -0.11]}, "list_of_orders": [{"order": "the ground state's order (spins opposed in none of the Mn3–Mn3 pairs at 2.97 Å, none of the Mn1–Mn2 pairs at 3.09 Å, none of the Mn1–Mn3 pairs at 3.50 Å, none of the Mn2–Mn3 pairs at 3.73 Å, all at 3.85 Å and all of the Mn1–Mn3 pairs at 3.89 Å)", "energy_meV_per_magnetic_atom": -0.5}, {"order": "parallel spins", "energy_meV_per_magnetic_atom": 0}, {"order": "spins opposed in none of the Mn3–Mn3 pairs at 2.97 Å, none of the Mn1–Mn2 pairs at 3.09 Å, half of the Mn1–Mn3 pairs at 3.50 Å, all of the Mn2–Mn3 pairs at 3.73 Å, half at 3.85 Å and half of the Mn1–Mn3 pairs at 3.89 Å", "energy_meV_per_magnetic_atom": 24}, {"order": "spins opposed in all of the Mn3–Mn3 pairs at 2.97 Å, none of the Mn1–Mn2 pairs at 3.09 Å, half of the Mn1–Mn3 pairs at 3.50 Å, half of the Mn2–Mn3 pairs at 3.73 Å, half at 3.85 Å and half of the Mn1–Mn3 pairs at 3.89 Å", "energy_meV_per_magnetic_atom": 47}]}, "structure": {"cell": {"a": 6.144, "b": 7.102, "c": 6.342}, "sites": [["Mn", "2a", 0, 0, 0], ["Mn", "2b", 0, 0.5, 0.4693], ["Mn", "4c", 0.2414, 0, 0.4992], ["O", "2a", 0, 0, 0.3018], ["O", "2a", 0, 0, 0.7007], ["O", "2b", 0, 0.5, 0.1726], ["F", "2b", 0, 0.5, 0.7887], ["F", "8e", 0.2472, 0.1918, 0.9936]], "relaxed_in": "r²SCAN+U (U = 1.7 eV on Mn)", "starting_structure": "a calculated one from the Materials Project"}, "ground_state": {"method": "r²SCAN+U", "program": "dft", "energy_above_hull_meV_per_atom": 45}, "notes_on_the_results": {"notes": ["By their coarse meshes of k-points, the list's energies can be several meV off.", "The magnetic order is undecided, since the lowest states are too close to rank with confidence. One of them has a net moment of 17.0 μB per formula unit, and the values are for another. Spins are parallel out to 3.72 Å, and opposed in all of the Mn2–Mn3 pairs at 3.85 Å and in all of the Mn1–Mn3 pairs at 3.89 Å. The spins form alternating (010) layers, 3.6 Å apart.", "This is the lowest state found from 15 collinear starts. The list's distances and energies, per Mn, are from rougher runs with fewer k-points, on the structure relaxed from parallel spins. With the two compared states relaxed and with the full k-points, this state lies 1.0 meV per Mn below parallel spins. The list leaves out further states, from +26 up.", "The electrons with a U may settle in several states, and this is the lowest that a search found in this cell.", "The crystal comes out as a metal with its U, which suits insulators: a U favours moments, and an order of charges or orbitals that would open a gap can be missed."]}}